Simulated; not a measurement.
{"formula": "CaTeF6", "space_group": "Fm-3m", "property": "effective masses", "method": {"name": "r²SCAN without spin–orbit coupling or phonons, as the bare bands' conductivity masses, averaged over each edge's carriers at 300 K", "program": "The DFT code and BoltzTraP2 26.3.1", "known_error": "In our tests against HSE06 with spin–orbit coupling, r²SCAN's mean masses were 8% off for the electrons of 12 semiconductors and 13% off for the holes of nine, which were mostly too light."}, "notes": ["The distance to the next band is the least at one k-point, among the states within 0.1 eV of the edge.", "Spin–orbit coupling on its heavy atoms can change the masses markedly.", "The remaining notes are on the crystal's structure and ground state.", "The gap of a halide in r²SCAN is typically 25 to 35% too narrow, by our tests.", "With spin–orbit coupling a gap in r²SCAN is usually too narrow, so it needn't be nearer the real one than the gap without."], "structure": {"cell": {"a": 8.66}, "sites": [["Ca", "4a", 0, 0, 0], ["Te", "4b", 0.5, 0.5, 0.5], ["F", "24e", 0.2602, 0, 0]], "relaxed_in": "r²SCAN", "starting_structure": "a calculated one, made by putting other elements into a structure from the Materials Project or the Crystallography Open Database and relaxing it with the learned potential PET-OMat"}, "values": {"electron_mass_mₑ": 1.5, "electron_density_of_states_mass_mₑ": 3.5, "effective_density_of_conduction_states_at_300_K_per_cm3": 1.6e+20, "conduction_bottom_at": "L", "distance_to_the_next_conduction_band_eV": 0.29, "hole_mass_mₑ": 1.8, "hole_density_of_states_mass_mₑ": 4.1, "effective_density_of_valence_states_at_300_K_per_cm3": 2.1e+20, "valence_top_at": "L", "distance_to_the_next_valence_band_eV": 2.67}, "ground_state": {"method": "r²SCAN", "program": "dft", "energy_above_hull_meV_per_atom": 105, "magnetic_order": "none"}, "run_times": {"this_property": ["r²SCAN single point with band energies, 3 runs (8 atoms, 4×4×4 k-mesh): from 10 s (bands at 20 k-points) to 16 s (bands at 129 k-points) on 4 vCPUs (AMD EPYC), summing to 37 s.", "r²SCAN single point with band energies, 2 runs (8 atoms, 4×4×4 k-mesh, bands at 320 k-points): 10 to 12 s each on 16 vCPUs (AMD EPYC).", "BoltzTraP2, band interpolation and Boltzmann transport (8 atoms, 4 bands, 230 irreducible k-points): 5 s on 4 vCPUs (Intel Xeon).", "Together these used 8.7 vCPU-minutes."]}}